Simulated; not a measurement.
{"formula": "Nb8C3N2", "space_group": "C2/m", "property": "plasma frequency and Fermi velocity", "method": {"name": "r²SCAN", "program": "The DFT code and BoltzTraP2 26.3.1", "known_error": "In our tests on 28 metals, its plasma frequencies missed the measured ones by 13% in the median and were mostly too high, most of all in the magnets Fe and FeSn, at 1.7 and 2.6 times the measured."}, "notes": ["BoltzTraP2 interpolated the bands from 352 irreducible k-points. The sums over the Fermi surface are at 300 K, without spin–orbit coupling. The plasma frequency is Drude's, unscreened. All electrons are taken to have one mean free path λ, which isn't calculated. Correlations that make electrons heavier are left out."], "values": {"plasma_frequency_eV": 3.53, "rms_fermi_velocity_1e5_m_per_s": 4.36, "resistivity_times_mean_free_path_1e-16_ohm_m2": 18.2, "lowest_plasma_frequency_eV": 3.24, "highest_plasma_frequency_eV": 3.68, "resistivity_times_mean_free_path_along_best_axis_1e-16_ohm_m2": 16.8, "resistivity_times_mean_free_path_along_worst_axis_1e-16_ohm_m2": 21.5}, "structure": {"cell": {"a": 10.001, "b": 6.207, "c": 5.451, "beta": 90.46}, "sites": [["Nb", "4i", 0.1255, 0, 0.3294], ["Nb", "4i", 0.3714, 0, 0.6545], ["Nb", "8j", 0.1251, 0.2458, 0.8377], ["C", "2a", 0, 0, 0], ["C", "4h", 0, 0.2493, 0.5], ["N", "4i", 0.2656, 0, 0.9974]], "relaxed_in": "r²SCAN", "starting_structure": "a calculated one from the Alexandria database"}, "ground_state": {"method": "r²SCAN", "program": "dft", "energy_above_hull_meV_per_atom": 52, "magnetic_order": "none"}, "notes_on_the_results": {"notes": ["The plasma frequency is 3.68 eV along b, 3.66 at 6° from [101] and 3.24 at 22° from c, with a root mean square of 3.53. On their own k-mesh, these sums have 0.33 states per eV and atom at the Fermi level.", "The resistivity times λ is 16.8 × 10⁻¹⁶ Ω m² along b, 17.1 at 4° from [101] and 21.5 at 29° from [10−1], with a harmonic mean of 18.2."]}, "run_times": {"this_property": ["r²SCAN single point with band energies, 3 runs (13 atoms, 256 k-points): from 11 s (bands at 352 k-points) to 23 s (bands at 320 k-points) on 16 vCPUs, summing to 52 s.", "BoltzTraP2, band interpolation and Boltzmann transport, 2 runs (13 atoms, 7 bands): 5 s (352 irreducible k-points) and 6 s (129 irreducible k-points) on 4 vCPUs (AMD EPYC).", "Together these used 15 vCPU-minutes."]}}